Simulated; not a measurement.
{"formula": "GeTe2", "space_group": "I-42d", "property": "vacancy", "of": {"defect": "Te vacancy", "charge": 0}, "method": {"name": "r²SCAN+rVV10 supercell, relaxed in a fixed cell", "program": "dft", "known_error": "In 25 pure metals the vacancy's energy was 0.3 eV from the measured one on average and up to 1.1 eV off, and five vacancies other than O's in compounds with a gap were 0.2 to 1.1 eV too low; no alloy or metallic compound was checked, and of magnetic compounds only two oxides, whose O vacancies were 0.3 and 0.9 eV too high."}, "notes": ["It is in a supercell of 60 atoms that repeats every 12.4 Å.", "Only the neutral defect was calculated, though in a crystal with a gap a charged one may cost less.", "The values leave out spin–orbit coupling.", "The remaining notes are on the crystal's structure and ground state.", "With spin–orbit coupling a gap in r²SCAN+rVV10 is usually too narrow, so it needn't be nearer the real one than the gap without."], "caution": "Some of these results are doubtful; see the notes after them.", "structure": {"cell": {"a": 6.147, "c": 10.747}, "sites": [["Ge", "4a", 0, 0, 0], ["Te", "8d", 0.2611, 0.25, 0.125]], "relaxed_in": "r²SCAN+rVV10", "starting_structure": "a calculated one from the Alexandria database"}, "values": {"formation_energy_with_its_atom_put_in_its_element_eV": 1.15, "the_same_with_no_atom_moved_eV": 1.74, "element_as": "trigonal Te (space group P3_121)", "change_of_net_moment_muB": 0.0}, "ground_state": {"method": "r²SCAN+rVV10", "program": "dft", "energy_above_hull_meV_per_atom": 25, "magnetic_order": "none"}, "notes_on_the_results": {"notes": ["Relaxing moves the nearest atoms: 2 Ge by 0.48 Å inwards. The only distance that shortens by 0.4 Å or more, to under 3.6 Å, is Ge–Ge, from 4.08 to 2.77 Å.", "The crystal's gap in r²SCAN+rVV10 is 0.40 eV, and the vacancy leaves no level deep in it, and no free electrons or holes. Its filled levels lie in the valence band or near it, so any electrons that it frees lie that low, which doesn't rule out a deep donor.", "A learned potential (PET-OMat) gave DFT its first guess, and found no other low minimum by pushing the atoms around this vacancy. From the undistorted crystal, DFT reached the same energy.", "The crystal lies above a mixture that has elemental Te, so Te's chemical potential in it may be above the element's, which would raise the energy by as much.", "The remaining notes are on the crystal's structure and ground state.", "In r²SCAN+rVV10, a gap as narrow as this crystal's is often half the real one, or less."]}, "run_times": {"this_property": ["The learned potential PET-OMat, relaxations of a supercell with a vacancy (59 atoms, 1 defect position): 31 s on 16 vCPUs (AMD EPYC).", "r²SCAN+rVV10 relaxation in a fixed cell, 2 runs (8 k-points): 45 s (60 atoms, 7 steps) and 4.2 min (59 atoms, 9 steps) on 16 vCPUs.", "r²SCAN+rVV10 single point, 3 runs (59 atoms): from 52 s (3×3×3 k-mesh) to 2.4 min (8 k-points, spin-polarised) on 16 vCPUs, summing to 5.4 min.", "r²SCAN+rVV10 single point, 3 runs: from 17 s (6 atoms, 80 k-points) to 2.0 min (6 atoms, 270 k-points) on 4 vCPUs, summing to 4.0 min.", "r²SCAN+rVV10 single point, 2 runs (59 atoms, 8 k-points, spin-polarised): 69 s to 2.0 min each on 16 vCPUs (AMD EPYC).", "r²SCAN+rVV10 relaxation in a fixed cell (59 atoms, 8 k-points, 12 steps): 2.4 min on 16 vCPUs (AMD EPYC).", "Together these used 4.7 vCPU-hours.", "Its runs, timed or not, include those on the perfect crystal, but not any shared ones behind its element's energy."]}}